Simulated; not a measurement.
{"formula": "YInSe3", "space_group": "R3m", "property": "piezoelectric response", "method": {"name": "r²SCAN+rVV10, from the Berry phases and stresses of strained cells, the Born charges and the vibrations at Γ, at 0 K, with the response to a field in r²SCAN", "program": "dft", "known_error": "In our tests of r²SCAN on three crystals like wurtzite, d₃₃ was 2 to 20% from the measured one, and a soft crystal's coefficients, or those whose electrons' and atoms' parts largely cancel, can be much further off."}, "notes": ["The coefficients are the independent ones of one domain, in Voigt's notation, with x along a and y in the plane of a and b. e is for a held strain, and d for a free crystal. Both change sign in the inverted crystal."], "caution": "The crystal's structure or ground state is in some doubt; see the notes after the results.", "structure": {"cell": {"a": 4.14, "c": 29.108}, "sites": [["Y", "3a", 0, 0, 0], ["In", "3a", 0, 0, 0.4784], ["Se", "3a", 0, 0, 0.1835], ["Se", "3a", 0, 0, 0.3912], ["Se", "3a", 0, 0, 0.6182]], "relaxed_in": "r²SCAN+rVV10", "starting_structure": "a calculated one from the Alexandria database"}, "values": {"largest_longitudinal_e_C_per_m2": 0.8, "largest_longitudinal_d_pC_per_N": 17.8, "largest_shear_d_pC_per_N": 17.0, "size_of_hydrostatic_d_pC_per_N": 13.8, "largest_longitudinal_g_mV_m_per_N": 201, "largest_thickness_coupling_k2_percent": 14.8, "largest_shear_thickness_coupling_k2_percent": 5.5, "largest_clamped_film_e31f_C_per_m2": 0.24, "largest_harvesting_figure_GPa": 0.55, "e_C_per_m2": {"e15": 0.02, "e22": 0.12, "e31": -0.13, "e33": -0.8}, "d_pC_per_N": {"d15": 1.7, "d22": 2.6, "d31": 2.0, "d33": -17.8}, "elastic_constants_GPa": {"C11": 75.9, "C12": 31.1, "C13": 19.4, "C33": 49.5, "C44": 10.8, "C14": 0.3}}, "ground_state": {"method": "r²SCAN+rVV10", "program": "dft", "energy_above_hull_meV_per_atom": 27, "magnetic_order": "none"}, "notes_on_the_results": {"notes": ["The longitudinal e is largest in size along c, at −0.80 C/m². Of that, +0.03 comes from the electrons with the atoms held, and −0.83 from the atoms' shifts, to which the vibration at 107 cm⁻¹ (66% Se, 18% In and 16% Y, by kinetic energy) gives −0.45.", "A plate's most nearly longitudinal thickness vibration has a coupling k² of up to 14.8%, with the plate's normal along c. Along it, the static permittivity with the cell held is 8.5, and the stiffness against stretching is 49 GPa. A shear thickness vibration's k² is up to 5.5%, with the normal along (x, y, z) = (0.00, 0.65, 0.76). Its motion is along (x, y, z) = (0.00, −0.68, 0.73), with an e of 0.33 C/m² in size and a stiffness at zero field of 20.6 GPa. The static permittivity along that normal is 10.3.", "In a film that its substrate holds in the plane, the transverse coefficient e₃₁,f, which is the charge on its faces for a stretch in the plane, is up to 0.24 C/m² in size, with the film's normal along (x, y, z) = (−0.63, −0.63, 0.47). With that normal, e₃₁,f is −0.24 C/m² for a stretch along (x, y, z) = (0.23, 0.42, 0.88), against −0.10 for one across that. Of the −0.24, +0.16 comes from the electrons with the atoms held, and −0.40 from the atoms' shifts, to which the vibration at 181 cm⁻¹ (62% Se and 38% In, by kinetic energy) gives −0.34. The harvesting figure e₃₁,f²/ε is up to 0.55 GPa, with the normal along (x, y, z) = (−0.62, −0.62, 0.48), where the film's relative permittivity is 12.0.", "In size, the largest longitudinal d is 17.8 pC/N, along c. The largest voltage coefficient g of a plate with electrodes on its faces, which is d over the free crystal's permittivity, both along its normal, is 201 mV m/N, along c. The largest shear coefficient of any cut is 17.0 pC/N in size, with the field along (x, y, z) = (0.00, 0.59, 0.81), and the shear in a plane that contains the field. The hydrostatic coefficient, which is the polarisation that an equal pressure on all sides gives, is 13.8 pC/N in size. For a field along the polar axis, in whichever sense gives the larger result, the least of the three principal strain coefficients is −2.0 pC/N.", "The remaining notes are on the crystal's structure and ground state.", "At its size, the gap in r²SCAN+rVV10 is typically 20 to 40% too narrow, by our tests, and can be under half the real one."]}, "run_times": {"this_property": ["r²SCAN+rVV10 finite-difference Γ-point phonons with their ground state (5 atoms, 200 k-points): 31 s on 16 vCPUs (Intel Xeon).", "r²SCAN DFPT permittivity and Born charges with their ground state (5 atoms, 200 k-points, further k-points of its own for the field's response): 39 s on 16 vCPUs (Intel Xeon).", "r²SCAN+rVV10 single point with Berry-phase polarisation, 5 runs (5 atoms, 8×8×8 k-mesh): 8 to 14 s each on 4 vCPUs (AMD EPYC), summing to 64 s.", "Together these used 23 vCPU-minutes."]}}